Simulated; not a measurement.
{"formula": "YSc2Sb", "space_group": "Cmcm", "property": "Bader charges", "method": {"name": "r²SCAN+rVV10, with Bader's analysis of the density", "program": "our DFT code", "known_error": "In our tests on over 100 crystals, our DFT code's and VASP's mean charges of an element differed by 0.01 e in the median, and by about 0.3 e at most, in perchlorates, where our DFT code's match a calculation with all the electrons."}, "notes": ["A Bader charge is not an oxidation state: in a salt it's usually smaller, and in an alloy it also counts how the atoms share the space.", "Our own script averages the atoms' charges, and gives any maximum of the density on a bond between two like atoms of a non-metal or metalloid to those atoms.", "Electrons between the atoms, as in an electride, count as an atom's unless the density has a maximum there.", "The values leave out spin–orbit coupling."], "caution": "The crystal's structure or ground state is in some doubt; see the notes after the results.", "structure": {"cell": {"a": 4.063, "b": 11.573, "c": 8.802}, "sites": [["Y", "4c", 0, 0.0543, 0.25], ["Sc", "8f", 0, 0.3639, 0.0487], ["Sb", "4c", 0, 0.7626, 0.25]], "relaxed_in": "r²SCAN+rVV10", "starting_structure": "a calculated one from the Alexandria database"}, "values": {"mean_charges_e": {"Y": 1.13, "Sc": 0.64, "Sb": -2.41}, "mean_basin_volumes_Å3": {"Y": 21.7, "Sc": 20.6, "Sb": 40.6}}, "ground_state": {"method": "r²SCAN+rVV10", "program": "our DFT code", "energy_above_hull_meV_per_atom": 87, "magnetic_order": "antiferromagnetic", "kind_of_order_is_decided_in_this_method": false}, "notes_on_the_results": {"notes": ["The remaining notes are on the crystal's structure and ground state.", "Another structure of this formula, one from Alexandria in space group Cmcm too but with its atoms arranged differently, lies 68 meV per atom below the crystal.", "The magnetic order is undecided, since the lowest states are too close to rank with confidence. DFT often gives a metal weak moments that the real one lacks, so this one's may not be real."]}, "run_times": {"this_property": ["Our DFT code, r²SCAN+rVV10 single point with Bader charges, 2 runs (16 atoms, 216 k-points, spin-polarised): 66 to 93 s each on 16 vCPUs."]}}